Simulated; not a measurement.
{"formula": "SrPtCuAl5", "space_group": "Imm2", "property": "Bader charges", "method": {"name": "r²SCAN, with Bader's analysis of the density", "program": "our DFT code", "known_error": "In our tests on over 100 crystals, our DFT code's and VASP's mean charges of an element differed by 0.01 e in the median, and by about 0.3 e at most, in perchlorates, where our DFT code's match a calculation with all the electrons."}, "notes": ["Sites are numbered by element in the order of the structure's list, and are given only where an element's atoms differ by 0.05 e or more.", "A Bader charge is not an oxidation state: in a salt it's usually smaller, and in an alloy it also counts how the atoms share the space.", "Our own script averages the atoms' charges, and gives any maximum of the density on a bond between two like atoms of a non-metal or metalloid to those atoms.", "Electrons between the atoms, as in an electride, count as an atom's unless the density has a maximum there.", "The values leave out spin–orbit coupling."], "values": {"mean_charges_e": {"Sr": 1.36, "Pt": -4.25, "Cu": -2.78, "Al": 1.14}, "charges_of_unlike_sites_e": {"Al1": 1.21, "Al2": 1.0, "Al3": 1.24}, "mean_basin_volumes_Å3": {"Sr": 18.7, "Pt": 38.6, "Cu": 27.9, "Al": 12.4}}, "structure": {"cell": {"a": 4.074, "b": 7.295, "c": 9.907}, "sites": [["Sr", "2a", 0, 0, 0], ["Pt", "2b", 0, 0.5, 0.2342], ["Cu", "2b", 0, 0.5, 0.7543], ["Al", "2b", 0, 0.5, 0.9909], ["Al", "4d", 0, 0.1861, 0.3422], ["Al", "4d", 0, 0.1887, 0.6547]], "relaxed_in": "r²SCAN", "starting_structure": "a calculated one from the Open Quantum Materials Database"}, "ground_state": {"method": "r²SCAN", "program": "our DFT code", "energy_above_hull_meV_per_atom": 9, "magnetic_order": "none"}, "run_times": {"this_property": ["Our DFT code, r²SCAN single point with Bader charges (8 atoms, 576 k-points): 34 s on 4 vCPUs (AMD EPYC)."]}}